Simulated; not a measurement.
{"formula": "Ga2SnBi", "space_group": "P2_1/m", "property": "relaxed structure and formation energy", "method": {"name": "r²SCAN+rVV10", "program": "dft"}, "notes": ["DFT took every step of the relaxation. No distortion of lower symmetry was looked for, except any that an order of spins or orbitals brings, so the crystal may be unstable against one.", "The values with spin–orbit coupling rest on a further run, with no atom moved. All the others leave it out.", "The hull is built from a list of measured and predicted phases of these elements, in the same method. Most of those were relaxed by a learned potential and then loosely by DFT, which in a few left the potential's cell as it was.", "Without spin–orbit coupling, which lowers free atoms of Tl, Pb, Bi and Po, the cohesive energy is too high.", "The states at the Fermi level are averaged over about 0.1 eV.", "A label such as Ga1 counts that element's sites, in the structure's order.", "Our list of phases has no other structure of this formula, so none was compared."], "caution": "Some of these results are doubtful; see the notes after them.", "structure": {"cell": {"a": 5.87, "b": 4.168, "c": 8.234, "beta": 98.58}, "sites": [["Ga", "2e", 0.2322, 0.25, 0.3508], ["Ga", "2e", 0.8178, 0.25, 0.4529], ["Sn", "2e", 0.4732, 0.25, 0.7406], ["Bi", "2e", 0.8364, 0.25, 0.0706]], "relaxed_in": "r²SCAN+rVV10", "before_relaxation": {"source": "a calculated one from the Alexandria database", "space_group": "P2_1/m", "cell": {"a": 5.763, "b": 4.241, "c": 8.709, "beta": 92.12}, "sites": [["Ga", "2e", 0.1252, 0.25, 0.4123], ["Ga", "2e", 0.6369, 0.25, 0.4445], ["Sn", "2e", 0.5297, 0.25, 0.7994], ["Bi", "2e", 0.8565, 0.25, 0.109]]}}, "values": {"formation_energy_eV_per_atom": 0.123, "energy_above_hull_meV_per_atom": 123, "cohesive_energy_eV_per_atom": 2.9, "band_gap_eV": 0.0, "states_at_fermi_level_per_eV_per_atom": 0.43, "unenhanced_sommerfeld_coefficient_mJ_per_K2_per_mol_of_atoms": 1.0, "density_g_per_cm3": 7.79, "volume_Å3_per_atom": 24.9, "magnetic_order": "none", "formation_energy_with_spin_orbit_eV_per_atom": 0.126, "band_gap_with_spin_orbit_eV": 0.0, "states_at_fermi_level_with_spin_orbit_per_eV_per_atom": 0.45, "dimensions_of_bonding": 3, "is_polar": false, "nearest_neighbours_Å": {"Ga–Ga": 2.68, "Ga–Sn": 2.88, "Ga–Bi": 3.02}, "neighbours": {"Ga1": "3 Ga (2 at 2.68 and 1 at 2.69 Å), 3 Sn (2 at 2.88 and 1 at 3.31 Å) and 1 Bi at 3.02 Å", "Ga2": "5 Ga (2 at 2.68, 1 at 2.69 and 2 at 3.00 Å), 3 Sn (2 at 3.00 and 1 at 3.34 Å) and 1 Bi at 3.17 Å", "Sn": "6 Ga at 2.88 to 3.34 Å and 3 Bi (1 at 3.19 and 2 at 3.30 Å)", "Bi": "2 Ga at 3.02 and 3.17 Å, 2 Bi at 3.17 Å and 3 Sn (1 at 3.19 and 2 at 3.30 Å)"}, "lowest_mixture_of_other_formulas": [{"formula": "Ga", "share_of_atoms": 0.5}, {"formula": "Bi", "share_of_atoms": 0.25}, {"formula": "Sn", "share_of_atoms": 0.25}], "energy_above_that_mixture_meV_per_atom": 123, "lower_form_from_a_second_start": {"space_group": "P2_1/m", "cell": {"a": 4.508, "b": 4.395, "c": 10.499, "beta": 102.37}, "sites": [["Ga", "2e", 0.0455, 0.25, 0.4279], ["Ga", "2e", 0.6172, 0.25, 0.5706], ["Sn", "2e", 0.6562, 0.25, 0.8323], ["Bi", "2e", 0.8235, 0.25, 0.1555]]}}, "notes_on_the_results": {"notes": ["In a separate calculation of its elastic constants at 0 K, a strain lowered the structure's energy, so it came out mechanically unstable. These values are for it undistorted.", "The crystal's relaxation moved far from the starting structure.", "Started from a learned potential's guess instead, DFT relaxes the crystal into another form, with space group P2_1/m and 25.40 Å³ per atom, which is 56 meV per atom lower, and which the energy above the hull doesn't count.", "Neighbours in that form: Ga1 has 6 Ga (2 at 2.67, 2 at 2.69 and 2 at 2.75 Å) and 1 Bi at 2.82 Å. Ga2 has 6 Ga (2 at 2.67, 2 at 2.69 and 2 at 2.73 Å) and 1 Sn at 2.72 Å. Sn has 1 Ga at 2.72 Å and 5 Bi (2 at 3.11, 2 at 3.20 and 1 at 3.31 Å). Bi has 1 Ga at 2.82 Å and 5 Sn (2 at 3.11, 2 at 3.20 and 1 at 3.31 Å).", "The other values and the later notes are of the crystal, and not of that form.", "The formation energy is relative to α-Ga, grey Sn and rhombohedral Bi.", "No moments survive from a start with parallel spins."], "on_the_method": {"known_error": "On compounds with a large volume per atom in our tests, it missed measured formation enthalpies by 0.06 eV per atom and volumes by 1.7% on average. Its competing phases and elements may have used any of our builds. Put on one zero, their energies agreed within 0.13 meV per atom in nine of ten, but about one magnetic run in fifty ended in another state."}}, "run_times": {"relaxation_and_ground_state": ["The learned potential PET-MAD, first guess at the structure, which DFT may not use (8 atoms): 10 s on 4 vCPUs (Intel Xeon).", "r²SCAN+rVV10 single point, 4 runs (8 atoms): from 11 s (180 k-points, light settings) to 14 s (48 k-points, spin-polarised) on 4 vCPUs (AMD EPYC), summing to 50 s.", "r²SCAN+rVV10 single point, 4 runs (8 atoms): from 8 s (168 k-points, spin-polarised, light settings) to 11 s (420 k-points) on 16 vCPUs (AMD EPYC), summing to 37 s.", "r²SCAN+rVV10 relaxation, 6 runs (8 atoms): from 14 s (80 k-points, 7 steps) to 30 s (420 k-points, 8 steps) on 16 vCPUs (AMD EPYC), summing to 2.0 min.", "r²SCAN+rVV10 single point with band energies (8 atoms, 240 k-points, bands at 317 k-points): 14 s on 16 vCPUs (AMD EPYC).", "r²SCAN+rVV10 single point with density of states (8 atoms, 105 k-points, 840-point k-mesh for the density of states): 8 s on 16 vCPUs (AMD EPYC).", "r²SCAN+rVV10+SOC single point with density of states (8 atoms, 105 k-points, 840-point k-mesh for the density of states): 32 s on 16 vCPUs (AMD EPYC).", "Together these used 61 vCPU-minutes."]}}